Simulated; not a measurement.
{"formula": "Cr2Ni3Rh4", "space_group": "C2/m", "property": "electric field gradients and quadrupole couplings", "method": {"name": "r²SCAN", "program": "our DFT code", "known_error": "In our tests on 74 crystals, none a known magnet or with a U, 83 quadrupole couplings lay typically 10% from the measured ones, but small ones can be far off, and in four salts with nearly degenerate d orbitals Fe's Mössbauer splittings were mostly 1.6 to 3 times too large."}, "notes": ["The gradients are for atoms at rest. Vzz is the tensor's principal value of largest size. A coupling is the size of eQVzz/h, for the isotope's tabulated quadrupole moment Q (Stone, IAEA, INDC(NDS)-0833, 2021). A site's number counts its element's sites in the structure's order.", "The gradients are those of the magnetic state, whose order, uneven filling of the orbitals or slight distortion can give a site a gradient or an asymmetry that the structure's symmetry forbids. Where it makes a site's atoms differ, the largest is given. An NQR line leaves out the hyperfine field of that order, which would split it.", "The remaining notes are on the crystal's structure and ground state.", "r²SCAN puts the magnetic metals Cr, Fe and Co too low in energy beside many of their compounds, so one that has been made can seem unstable, most of all where that element is among its competing phases.", "r²SCAN can give a metal moments that are too large, or that the real one lacks, and can choose the wrong order."], "caution": "Some of these results are doubtful; see the notes after them.", "structure": {"cell": {"a": 8.166, "b": 3.726, "c": 7.836, "beta": 107.01}, "sites": [["Cr", "4i", 0.333, 0, 0.781], ["Ni", "2a", 0, 0, 0], ["Ni", "4i", 0.3356, 0, 0.4484], ["Rh", "4i", 0.007, 0, 0.3391], ["Rh", "4i", 0.3361, 0, 0.1129]], "relaxed_in": "r²SCAN", "starting_structure": "a calculated one from the Alexandria database"}, "values": {"sites": {"Cr": {"Vzz_1e21_V_per_m2": -1.7, "asymmetry": 0.75, "Vzz_axis": "at 40° to its shortest bond (to Rh)", "isotope": "53Cr", "quadrupole_coupling_size_MHz": 6.15, "highest_NQR_line_MHz": 3.35}, "Ni1": {"Vzz_1e21_V_per_m2": -3.78, "asymmetry": 0.42, "isotope": "61Ni", "quadrupole_coupling_size_MHz": 14.8, "highest_NQR_line_MHz": 7.61}, "Ni2": {"Vzz_1e21_V_per_m2": -0.65, "asymmetry": 0.4, "isotope": "61Ni", "quadrupole_coupling_size_MHz": 2.56, "highest_NQR_line_MHz": 1.31}, "Rh1": {"Vzz_1e21_V_per_m2": -2.41, "asymmetry": 0.75}, "Rh2": {"Vzz_1e21_V_per_m2": 4.2, "asymmetry": 0.16}}}, "ground_state": {"method": "r²SCAN", "program": "our DFT code", "energy_above_hull_meV_per_atom": 57, "magnetic_order": "ferrimagnetic"}, "notes_on_the_results": {"notes": ["By Löwdin's projections, Cr's d orbitals hold 4.94 electrons, and dxy + dx²−y² − (dxz + dyz)/2 − dz² is −0.05, with z along the axis of Vzz. These counts move charge from anions to cations, so they compare only between sites with like neighbours, and to about 0.03 electron. A positive imbalance makes Vzz more positive, but uneven p orbitals, which aren't counted, often outweigh it.", "The gradient at Ni1 and Ni2 is less sure than the known error says. In our repeats of gradients over 0.3 × 10²¹ V/m² that passed our other checks, our DFT code's and VASP's sizes differed by over a quarter at 17 of 48 sites of Ni and 12 of 44 of Ir, against 4% of all others.", "At Ni1, Ni2, Rh1 and Rh2, a coarser mesh of k-points may change the gradient by up to a quarter, or by 0.04 × 10²¹ V/m² where it is small."]}, "run_times": {"this_property": ["Our DFT code, r²SCAN single point with electric field gradients, 2 runs (9 atoms, spin-polarised): 98 s (1,944 k-points) and 4.7 min (3,888 k-points) on 16 vCPUs (AMD EPYC).", "Our DFT code, r²SCAN single point (9 atoms, 768 k-points, spin-polarised): 57 s on 16 vCPUs (AMD EPYC).", "Together these used 1.9 vCPU-hours."]}}